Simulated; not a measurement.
{"series": "W through sheets with two chalcogen vacancies, one in each face and as close as they can be", "what_changes": "the sheet", "about": "These values are gathered from the members' own records, and the series may have further members that aren't given here. A pair of members is compared in the methods that have both. The methods disagree on it if two put it in opposite orders, each by more than any stated margin, and it's otherwise too close to tell if one is within that margin. Signs are counted likewise. A percentage is null where the mean size is within the margin. Agreement between methods doesn't show that they're right.", "quantities": [{"quantity": "the barrier for one neutral atom to pass through, from where it lands on the upper face (0 where it falls into the opening; a low one can hide a deep trap, as it leaves out the energy to get away), in eV", "methods_and_checks": ["Plane-wave PAW DFT in our DFT code, on a neutral, free-standing sheet. r²SCAN+rVV10 (in TaS₂ and NbS₂, rev-vdW-DF2) relaxed the minima and paths, which the learned potential PET-MAD-S 1.6 proposed, and the other functionals are single points at its structures. The barriers are unchecked, as we found no measured one for a metal's passage through a known opening. Against related measurements, mostly on supported sheets or bulk crystals, r²SCAN+rVV10 missed two of our marks. Taking a top under the free atom's energy plus 0.3 eV as passable, it gave 4 of 5 reported outcomes (3 of them inferred with DFT's help), but not the only one that was blocked, Au at bilayer silica. For K on graphene it gave a binding 46% (0.46 eV) stronger, and a height just over 7% lower, than those on graphite, against marks of 25% and 7%. It met our marks on 6 bond lengths in graphene's holes (1.2% off on average; 4 are EXAFS fits of N-doped carbon powders) and on adatoms' sites and magnetism (5 of 6 right, but not Co's site). The search can miss a lower path or minimum. A second one, with other random starts and twice the effort, moved 5 of 58 random cases' barriers by over 0.1 eV: one down by 0.4 eV (53%), and four up by 8 to 14%. Another learned potential led DFT to a barrier over 0.1 eV lower in 2 of 27 (by 4 to 5%), and to such a deeper minimum in 1 of 28 (by 7% of its binding). Cells about twice as large moved 10 barriers by 0.05 eV on average (1.5% of their mean, but 45% of the smallest), and their binding energies by up to 7%, though the cases that depend most on the k-mesh weren't among them. In 4 cases VASP, on the same structures, differed by up to 0.02 eV in the barrier (at most 8%) and up to 0.13 eV in the binding energy (29% of that one)."], "members": [{"member": "monolayer 1H-MoSe₂", "note": "In r²SCAN+rVV10 the opening holds the atom 3.9 eV more tightly than the perfect sheet does, so getting away costs more than passing.", "r²SCAN+rVV10": 2.35, "HSE06+rVV10": 2.28, "rev-vdW-DF2": 2.28, "RPBE": 2.49}, {"member": "monolayer 1H-MoS₂", "note": "In r²SCAN+rVV10 the opening holds the atom 3.2 eV more tightly than the perfect sheet does, so getting away costs more than passing.", "r²SCAN+rVV10": 2.85, "HSE06+rVV10": 2.77, "rev-vdW-DF2": 2.83, "RPBE": 3.02}, {"member": "monolayer 1H-MoTe₂", "note": "In r²SCAN+rVV10 the opening holds the atom 4.4 eV more tightly than the perfect sheet does, so getting away costs more than passing. The top is a crossing of two electronic states, and not a smooth saddle. Other functionals would put that crossing elsewhere, so their single points there are probably too low.", "r²SCAN+rVV10": 0.95, "HSE06+rVV10": 1.01, "rev-vdW-DF2": 0.94, "RPBE": 0.9}, {"member": "monolayer 1H-NbS₂", "rev-vdW-DF2": 2.15, "r²SCAN+rVV10": 2.41, "RPBE": 2.15}, {"member": "monolayer 1H-TaS₂", "rev-vdW-DF2": 2.31, "r²SCAN+rVV10": 2.58, "RPBE": 2.51}, {"member": "monolayer 1H-WSe₂", "note": "In r²SCAN+rVV10 the cell's moment is 0 μB at the upper landing and 2 at the top, so the barrier assumes that the spin changes freely on the way. In r²SCAN+rVV10 the opening holds the atom 3.8 eV more tightly than the perfect sheet does, so getting away costs more than passing.", "r²SCAN+rVV10": 1.85, "HSE06+rVV10": 1.73, "rev-vdW-DF2": 2.06, "RPBE": 2.12}, {"member": "monolayer 1H-WS₂", "r²SCAN+rVV10": 3.18, "HSE06+rVV10": 3.19, "rev-vdW-DF2": 3.23, "RPBE": 3.44}, {"member": "monolayer 1T-HfS₂", "r²SCAN+rVV10": 1.42, "HSE06+rVV10": 1.49, "rev-vdW-DF2": 1.39, "RPBE": 1.54}, {"member": "monolayer 1T-PtSe₂", "note": "From above the atom relaxes as far as it does from below, so no barrier was found on the way in. What holds it back is the depth of its minimum. Another drop stopped further out, at a height of 0.5 Å and 0.1 eV higher in r²SCAN+rVV10, and the hop in from there wasn't climbed.", "r²SCAN+rVV10": 0.0}, {"member": "monolayer 1T-PtS₂", "note": "A trap lies on the path, out of which the atom has to climb about 2.2 eV in r²SCAN+rVV10, more than the barrier from above. ", "r²SCAN+rVV10": 0.1, "HSE06+rVV10": 0.15, "rev-vdW-DF2": 0.1, "RPBE": 0.14}, {"member": "monolayer 1T-SnS₂", "note": "A trap lies on the path, out of which the atom has to climb about 2.2 eV in r²SCAN+rVV10, more than the barrier from above.", "r²SCAN+rVV10": 1.47, "HSE06+rVV10": 1.7, "rev-vdW-DF2": 1.17, "RPBE": 1.12}, {"member": "monolayer 1T-TiS₂", "note": "A trap lies on the path, out of which the atom has to climb about 1.9 eV in r²SCAN+rVV10, more than the barrier from above. In r²SCAN+rVV10 the cell's moment is 0 μB at the upper landing and 4 at the top, so the barrier assumes that the spin changes freely on the way. ", "r²SCAN+rVV10": 1.13, "HSE06+rVV10": 0.98, "rev-vdW-DF2": 1.11, "RPBE": 1.24}]}, {"quantity": "the atom's binding energy in the deepest minimum that was found at the opening with the sheet's atoms in their places, from the free atom (positive where it binds), in eV", "methods_and_checks": ["Plane-wave PAW DFT in our DFT code, on a neutral, free-standing sheet. r²SCAN+rVV10 (in TaS₂ and NbS₂, rev-vdW-DF2) relaxed the minima and paths, which the learned potential PET-MAD-S 1.6 proposed, and the other functionals are single points at its structures. The barriers are unchecked, as we found no measured one for a metal's passage through a known opening. Against related measurements, mostly on supported sheets or bulk crystals, r²SCAN+rVV10 missed two of our marks. Taking a top under the free atom's energy plus 0.3 eV as passable, it gave 4 of 5 reported outcomes (3 of them inferred with DFT's help), but not the only one that was blocked, Au at bilayer silica. For K on graphene it gave a binding 46% (0.46 eV) stronger, and a height just over 7% lower, than those on graphite, against marks of 25% and 7%. It met our marks on 6 bond lengths in graphene's holes (1.2% off on average; 4 are EXAFS fits of N-doped carbon powders) and on adatoms' sites and magnetism (5 of 6 right, but not Co's site). The search can miss a lower path or minimum. A second one, with other random starts and twice the effort, moved 5 of 58 random cases' barriers by over 0.1 eV: one down by 0.4 eV (53%), and four up by 8 to 14%. Another learned potential led DFT to a barrier over 0.1 eV lower in 2 of 27 (by 4 to 5%), and to such a deeper minimum in 1 of 28 (by 7% of its binding). Cells about twice as large moved 10 barriers by 0.05 eV on average (1.5% of their mean, but 45% of the smallest), and their binding energies by up to 7%, though the cases that depend most on the k-mesh weren't among them. In 4 cases VASP, on the same structures, differed by up to 0.02 eV in the barrier (at most 8%) and up to 0.13 eV in the binding energy (29% of that one)."], "members": [{"member": "monolayer 1H-MoSe₂", "r²SCAN+rVV10": 5.49, "HSE06+rVV10": 5.78, "rev-vdW-DF2": 6.05, "RPBE": 4.79}, {"member": "monolayer 1H-MoS₂", "r²SCAN+rVV10": 5.13, "HSE06+rVV10": 5.42, "rev-vdW-DF2": 5.72, "RPBE": 4.43}, {"member": "monolayer 1H-MoTe₂", "note": "The top is a crossing of two electronic states, and not a smooth saddle. Other functionals would put that crossing elsewhere, so their single points there are probably too low.", "r²SCAN+rVV10": 6.06, "HSE06+rVV10": 6.35, "rev-vdW-DF2": 6.67, "RPBE": 5.46}, {"member": "monolayer 1H-NbS₂", "rev-vdW-DF2": 7.2, "r²SCAN+rVV10": 6.65, "RPBE": 6.05}, {"member": "monolayer 1H-TaS₂", "rev-vdW-DF2": 7.04, "r²SCAN+rVV10": 6.53, "RPBE": 5.85}, {"member": "monolayer 1H-WSe₂", "r²SCAN+rVV10": 5.01, "HSE06+rVV10": 5.21, "rev-vdW-DF2": 5.54, "RPBE": 4.26}, {"member": "monolayer 1H-WS₂", "r²SCAN+rVV10": 4.55, "HSE06+rVV10": 4.74, "rev-vdW-DF2": 5.1, "RPBE": 3.79}, {"member": "monolayer 1T-HfS₂", "r²SCAN+rVV10": 5.22, "HSE06+rVV10": 5.3, "rev-vdW-DF2": 5.71, "RPBE": 4.66}, {"member": "monolayer 1T-PtSe₂", "note": "In r²SCAN+rVV10 a minimum with an atom of the sheet out of its place lies 1.64 eV deeper.", "r²SCAN+rVV10": 6.26, "HSE06+rVV10": 6.07, "rev-vdW-DF2": 6.58, "RPBE": 5.36}, {"member": "monolayer 1T-PtS₂", "note": "In r²SCAN+rVV10 a minimum with an atom of the sheet out of its place lies 1.7 eV deeper. In its deepest minimum the guest has taken the site of one Pt, which it has pushed 1.9 Å away. That minimum still counts, as that atom keeps at least half of its bonds. ", "r²SCAN+rVV10": 6.47, "HSE06+rVV10": 6.29, "rev-vdW-DF2": 6.93, "RPBE": 5.87}, {"member": "monolayer 1T-SnS₂", "note": "In r²SCAN+rVV10 a minimum with an atom of the sheet out of its place lies 0.92 eV deeper.", "r²SCAN+rVV10": 6.61, "HSE06+rVV10": 6.63, "rev-vdW-DF2": 7.15, "RPBE": 5.98}, {"member": "monolayer 1T-TiS₂", "note": "In r²SCAN+rVV10 a minimum with an atom of the sheet out of its place lies 0.4 eV deeper. In its deepest minimum the guest has opened a bond of the sheet, and pushed one S 1.7 Å from its site. That minimum still counts, as each atom keeps at least half of its bonds. ", "r²SCAN+rVV10": 5.65, "HSE06+rVV10": 5.54, "rev-vdW-DF2": 6.38, "RPBE": 5.44}]}]}